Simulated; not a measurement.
{"formula": "Cs3KHg2F8", "space_group": "P-3m1", "property": "spin–orbit splittings at the band edges", "method": {"name": "r²SCAN with spin–orbit coupling", "program": "dft", "known_error": "In our tests on 11 semiconductors with no atom heavier than tellurium, r²SCAN's split-off energies were typically 5% under the measured ones (in Carrier and Wei, arXiv:cond-mat/0403409), while its gaps are usually too narrow, and its spin splittings have had only one test against measurement (Sakano et al., arXiv:1205.3005)."}, "notes": ["The bands, and so the gap, were made self-consistent with spin–orbit coupling, with no atom moved.", "The crystal has an inversion, which with time reversal keeps every level twofold, so no band's spins are split.", "The remaining notes are on the crystal's structure and ground state.", "The gap of a halide in r²SCAN is typically 25 to 35% too narrow, by our tests."], "values": {"r²SCAN_gap_without_the_coupling_eV": 3.46, "r²SCAN_gap_with_the_coupling_eV": 3.37, "valence_top_at": "A", "conduction_bottom_at": "Γ", "valence_spin_splitting_meV": 0, "valence_spin_splitting_coefficient_α_eV_Å": 0, "conduction_spin_splitting_meV": 0, "conduction_spin_splitting_coefficient_α_eV_Å": 0}, "structure": {"cell": {"a": 6.467, "c": 8.752}, "sites": [["Cs", "1a", 0, 0, 0], ["Cs", "2d", "1/3", "2/3", 0.3867], ["K", "1b", 0, 0, 0.5], ["Hg", "2d", "1/3", "2/3", 0.8298], ["F", "2d", "1/3", "2/3", 0.0672], ["F", "6i", 0.1721, 0.8279, 0.6867]], "relaxed_in": "r²SCAN", "starting_structure": "a calculated one from the Alexandria database"}, "ground_state": {"method": "r²SCAN", "program": "dft", "energy_above_hull_meV_per_atom": 88, "magnetic_order": "none"}, "notes_on_the_results": {"notes": ["Without the coupling, neither edge is a threefold level that lies clear of the other bands, so no split-off energy is given."]}, "run_times": {"this_property": ["r²SCAN+SOC single point with band energies (14 atoms, 36 k-points, with a search for the band edges over many further k-points): 10 s on 16 vCPUs (Intel Xeon)."]}}